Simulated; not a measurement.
{"formula": "ZnGa2O4", "space_group": "Fd-3m", "property": "permittivity and refractive index", "units": {}, "notes": ["The starting structure is a calculated one from the Materials Project, with 14 atoms in the primitive cell.", "A method without structure_from relaxed the crystal itself. Its time sums all of its runs on this crystal, with any search of magnetic orders. A method with structure_from starts from that ground state, whose runs its time leaves out, and so does one with relaxed_again_from, which then relaxes the crystal by its own method. Runs on elements and free atoms, which many crystals share, are mostly left out too. Machines differ, so like runs' times can differ severalfold. K-points are counted before symmetry."], "calculated": {"the local density approximation": [{"method": "LDA", "program": "our DFT code", "structure_from": "LDA", "calculation": "the dielectric response", "qualified_as": {"refractive index": "of the electrons alone, at long wavelengths", "birefringence": "of the electrons alone, at long wavelengths; in size"}, "values": {"static permittivity": 10.6, "electronic permittivity": 4.15, "refractive index": 2.04, "birefringence": 0.0}, "vCPU_hours": 0.11, "longest_run": "Our DFT code, LDA DFPT Γ-point phonons, permittivity and Born charges with their ground state (14 atoms, 5×5×5 k-mesh, 6×6×6 k-mesh for the field's response in a reduced basis): 1.7 min on 4 vCPUs (Intel Xeon)"}], "GGAs": [{"method": "BLYP", "program": "our DFT code", "structure_from": "BLYP", "calculation": "the dielectric response", "qualified_as": {"refractive index": "of the electrons alone, at long wavelengths", "birefringence": "of the electrons alone, at long wavelengths; in size"}, "values": {"static permittivity": 12.7, "electronic permittivity": 4.3, "refractive index": 2.07, "birefringence": 0.0}, "vCPU_hours": 0.27, "longest_run": "Our DFT code, BLYP DFPT Γ-point phonons, permittivity and Born charges with their ground state (14 atoms, 5×5×5 k-mesh, 8×8×8 k-mesh for the field's response in a reduced basis): 61 s on 16 vCPUs (Intel Xeon)"}, {"method": "PBE", "program": "our DFT code", "structure_from": "PBE", "calculation": "the dielectric response", "qualified_as": {"refractive index": "of the electrons alone, at long wavelengths", "birefringence": "of the electrons alone, at long wavelengths; in size"}, "values": {"static permittivity": 12.0, "electronic permittivity": 4.29, "refractive index": 2.07, "birefringence": 0.0}, "vCPU_hours": 0.49, "longest_run": "Our DFT code, PBE DFPT Γ-point phonons, permittivity and Born charges with their ground state (14 atoms, 5×5×5 k-mesh, 6×6×6 k-mesh for the field's response in a reduced basis): 1.8 min on 16 vCPUs (Intel Xeon)"}, {"method": "PBEsol", "program": "our DFT code", "structure_from": "PBEsol", "calculation": "the dielectric response", "qualified_as": {"refractive index": "of the electrons alone, at long wavelengths", "birefringence": "of the electrons alone, at long wavelengths; in size"}, "values": {"static permittivity": 11.2, "electronic permittivity": 4.25, "refractive index": 2.06, "birefringence": 0.0}, "vCPU_hours": 0.8, "longest_run": "Our DFT code, PBEsol DFPT Γ-point phonons, permittivity and Born charges with their ground state (14 atoms, 5×5×5 k-mesh, 6×6×6 k-mesh for the field's response in a reduced basis): 3.0 min on 16 vCPUs (Intel Xeon)"}, {"method": "revPBE", "program": "our DFT code", "structure_from": "revPBE", "calculation": "the dielectric response", "qualified_as": {"refractive index": "of the electrons alone, at long wavelengths", "birefringence": "of the electrons alone, at long wavelengths; in size"}, "values": {"static permittivity": 12.4, "electronic permittivity": 4.31, "refractive index": 2.08, "birefringence": 0.0}, "vCPU_hours": 0.22, "longest_run": "Our DFT code, revPBE DFPT Γ-point phonons, permittivity and Born charges with their ground state (14 atoms, 5×5×5 k-mesh, 8×8×8 k-mesh for the field's response in a reduced basis): 50 s on 16 vCPUs (Intel Xeon)"}, {"method": "RPBE", "program": "our DFT code", "structure_from": "RPBE", "calculation": "the dielectric response", "qualified_as": {"refractive index": "of the electrons alone, at long wavelengths", "birefringence": "of the electrons alone, at long wavelengths; in size"}, "values": {"static permittivity": 12.6, "electronic permittivity": 4.32, "refractive index": 2.08, "birefringence": 0.0}, "vCPU_hours": 0.74, "longest_run": "Our DFT code, RPBE DFPT Γ-point phonons, permittivity and Born charges with their ground state (14 atoms, 5×5×5 k-mesh, 8×8×8 k-mesh for the field's response in a reduced basis): 2.8 min on 16 vCPUs (Intel Xeon)"}], "GGAs with dispersion forces": [{"method": "PBE+D3", "program": "our DFT code", "structure_from": "PBE+D3", "calculation": "the dielectric response", "qualified_as": {"refractive index": "of the electrons alone, at long wavelengths", "birefringence": "of the electrons alone, at long wavelengths; in size"}, "values": {"static permittivity": 11.4, "electronic permittivity": 4.24, "refractive index": 2.06, "birefringence": 0.0}, "vCPU_hours": 0.48, "longest_run": "Our DFT code, PBE+D3 DFPT Γ-point phonons, permittivity and Born charges with their ground state (14 atoms, 5×5×5 k-mesh, 6×6×6 k-mesh for the field's response in a reduced basis): 1.8 min on 16 vCPUs (Intel Xeon)"}, {"method": "revPBE+D3", "program": "our DFT code", "structure_from": "revPBE+D3", "calculation": "the dielectric response", "qualified_as": {"refractive index": "of the electrons alone, at long wavelengths", "birefringence": "of the electrons alone, at long wavelengths; in size"}, "values": {"static permittivity": 11.3, "electronic permittivity": 4.2, "refractive index": 2.05, "birefringence": 0.0}, "vCPU_hours": 0.71, "longest_run": "Our DFT code, revPBE+D3 DFPT Γ-point phonons, permittivity and Born charges with their ground state (14 atoms, 5×5×5 k-mesh, 6×6×6 k-mesh for the field's response in a reduced basis): 2.6 min on 16 vCPUs (Intel Xeon)"}], "meta-GGAs": [{"method": "r²SCAN", "program": "our DFT code", "structure_from": "r²SCAN", "calculation": "the dielectric response", "qualified_as": {"refractive index": "of the electrons alone, at long wavelengths", "birefringence": "of the electrons alone, at long wavelengths; in size"}, "values": {"static permittivity": 10.5, "electronic permittivity": 3.85, "refractive index": 1.96, "birefringence": 0.0}, "vCPU_hours": 1.3, "longest_run": "Our DFT code, r²SCAN DFPT Γ-point phonons, permittivity and Born charges with their ground state (14 atoms, 4×4×4 k-mesh, 6×6×6 k-mesh for the field's response in a reduced basis): 4.8 min on 16 vCPUs (Intel Xeon)"}, {"method": "r²SCAN", "program": "VASP 6.6.1", "structure_from": "r²SCAN", "calculation": "the dielectric response", "qualified_as": {"refractive index": "of the electrons alone, at long wavelengths", "birefringence": "of the electrons alone, at long wavelengths; in size"}, "notes": ["VASP calculated the response to a field from finite fields, and the vibrations at Γ from displacements in r²SCAN, for the crystal as our DFT code relaxed it."], "values": {"static permittivity": 10.4, "electronic permittivity": 3.81, "refractive index": 1.95, "birefringence": 0.0}}, {"method": "r²SCAN", "program": "our DFT code", "structure_from": "r²SCAN+rVV10", "calculation": "the dielectric response", "qualified_as": {"refractive index": "of the electrons alone, at long wavelengths", "birefringence": "of the electrons alone, at long wavelengths; in size"}, "values": {"electronic permittivity": 3.83, "refractive index": 1.96, "birefringence": 0.0}, "vCPU_hours": 0.33, "longest_run": "Our DFT code, r²SCAN DFPT permittivity and Born charges with their ground state (14 atoms, 4×4×4 k-mesh, 6×6×6 k-mesh for the field's response in a reduced basis): 1.8 min on 4 vCPUs (Intel Xeon)", "time_is_shared_with": ["r²SCAN+rVV10"]}, {"method": "r²SCAN", "program": "our DFT code", "structure_from": "r²SCAN+D4", "calculation": "the dielectric response", "qualified_as": {"refractive index": "of the electrons alone, at long wavelengths", "birefringence": "of the electrons alone, at long wavelengths; in size"}, "values": {"electronic permittivity": 3.83, "refractive index": 1.96, "birefringence": 0.0}, "vCPU_hours": 0.24, "longest_run": "Our DFT code, r²SCAN DFPT permittivity and Born charges with their ground state (14 atoms, 4×4×4 k-mesh, 6×6×6 k-mesh for the field's response in a reduced basis): 1.9 min on 4 vCPUs (Intel Xeon)", "time_is_shared_with": ["r²SCAN+D4"]}, {"method": "r²SCAN+D3", "program": "our DFT code", "structure_from": "r²SCAN+D3", "calculation": "the dielectric response", "qualified_as": {"refractive index": "of the electrons alone, at long wavelengths", "birefringence": "of the electrons alone, at long wavelengths; in size"}, "values": {"static permittivity": 10.3, "electronic permittivity": 3.83, "refractive index": 1.96, "birefringence": 0.0}, "vCPU_hours": 1.0, "longest_run": "Our DFT code, r²SCAN+D3 DFPT Γ-point phonons, permittivity and Born charges with their ground state (14 atoms, 4×4×4 k-mesh, 6×6×6 k-mesh for the field's response in a reduced basis): 3.9 min on 16 vCPUs (AMD EPYC)"}, {"method": "r²SCAN+D4", "program": "our DFT code", "structure_from": "r²SCAN+D4", "calculation": "the dielectric response", "values": {"static permittivity": 10.4}, "vCPU_hours": 0.24, "longest_run": "Our DFT code, r²SCAN DFPT permittivity and Born charges with their ground state (14 atoms, 4×4×4 k-mesh, 6×6×6 k-mesh for the field's response in a reduced basis): 1.9 min on 4 vCPUs (Intel Xeon)", "time_is_shared_with": ["r²SCAN"]}, {"method": "r²SCAN+rVV10", "program": "our DFT code", "structure_from": "r²SCAN+rVV10", "calculation": "the dielectric response", "values": {"static permittivity": 10.3}, "vCPU_hours": 0.33, "longest_run": "Our DFT code, r²SCAN DFPT permittivity and Born charges with their ground state (14 atoms, 4×4×4 k-mesh, 6×6×6 k-mesh for the field's response in a reduced basis): 1.8 min on 4 vCPUs (Intel Xeon)", "time_is_shared_with": ["r²SCAN"]}], "hybrid functionals": [{"method": "B3LYP", "program": "our DFT code", "structure_from": "B3LYP", "calculation": "the dielectric response", "qualified_as": {"refractive index": "of the electrons alone, at long wavelengths", "birefringence": "of the electrons alone, at long wavelengths; in size"}, "values": {"static permittivity": 11.1, "electronic permittivity": 3.7, "refractive index": 1.92, "birefringence": 0.0}, "vCPU_hours": 3.4, "longest_run": "Our DFT code, B3LYP DFPT Γ-point phonons with their ground state (14 atoms, 4×4×4 k-mesh): 10 min on 16 vCPUs (Intel Xeon)"}, {"method": "HSE06", "program": "our DFT code", "structure_from": "HSE06", "calculation": "the dielectric response", "qualified_as": {"refractive index": "of the electrons alone, at long wavelengths", "birefringence": "of the electrons alone, at long wavelengths; in size"}, "values": {"static permittivity": 10.5, "electronic permittivity": 3.65, "refractive index": 1.91, "birefringence": 0.0}, "vCPU_hours": 4.6, "longest_run": "Our DFT code, HSE06 DFPT Γ-point phonons with their ground state (14 atoms, 4×4×4 k-mesh): 12 min on 16 vCPUs (Intel Xeon)"}, {"method": "HSE06+D3", "program": "our DFT code", "structure_from": "HSE06+D3", "calculation": "the dielectric response", "qualified_as": {"refractive index": "of the electrons alone, at long wavelengths", "birefringence": "of the electrons alone, at long wavelengths; in size"}, "values": {"static permittivity": 10.0, "electronic permittivity": 3.62, "refractive index": 1.9, "birefringence": 0.0}, "vCPU_hours": 5.1, "longest_run": "Our DFT code, HSE06 DFPT permittivity and Born charges with their ground state (14 atoms, 16 k-points, 32-point k-mesh for the field's response in a reduced basis, 2×2×2 k-mesh for the exact exchange in that response): 9.5 min on 16 vCPUs (Intel Xeon)"}, {"method": "HSEsol", "program": "our DFT code", "structure_from": "HSEsol", "calculation": "the dielectric response", "qualified_as": {"refractive index": "of the electrons alone, at long wavelengths", "birefringence": "of the electrons alone, at long wavelengths; in size"}, "values": {"static permittivity": 10.1, "electronic permittivity": 3.65, "refractive index": 1.91, "birefringence": 0.0}, "vCPU_hours": 5.7, "longest_run": "Our DFT code, HSEsol DFPT permittivity and Born charges with their ground state (14 atoms, 16 k-points, 32-point k-mesh for the field's response in a reduced basis, 2×2×2 k-mesh for the exact exchange in that response): 12 min on 16 vCPUs (Intel Xeon)"}, {"method": "PBE0", "program": "our DFT code", "structure_from": "PBE0", "calculation": "the dielectric response", "qualified_as": {"refractive index": "of the electrons alone, at long wavelengths", "birefringence": "of the electrons alone, at long wavelengths; in size"}, "values": {"static permittivity": 10.5, "electronic permittivity": 3.64, "refractive index": 1.91, "birefringence": 0.0}, "vCPU_hours": 5.1, "longest_run": "Our DFT code, PBE0 DFPT Γ-point phonons with their ground state (14 atoms, 4×4×4 k-mesh): 16 min on 16 vCPUs (Intel Xeon)"}, {"method": "r²SCAN with independent particles and HSE06's gap", "program": "our DFT code", "structure_from": "r²SCAN", "calculation": "an absorption spectrum", "values": {"electronic permittivity": 3.53}, "vCPU_hours": 0.29, "longest_run": "Our DFT code, HSE06 single point with band energies (14 atoms, 4×4×4 k-mesh, bands at 1 k-point): 53 s on 16 vCPUs (AMD EPYC)", "time_is_shared_with": ["r²SCAN with independent particles and HSE06's gap, at 589 nm", "r²SCAN with independent particles and HSE06's gap, at long wavelengths"]}, {"method": "r²SCAN with independent particles and HSE06's gap, at 589 nm", "program": "our DFT code", "structure_from": "r²SCAN", "calculation": "an absorption spectrum", "qualified_as": {"birefringence": "in size"}, "values": {"refractive index": 1.91, "birefringence": 0.0}, "vCPU_hours": 0.29, "longest_run": "Our DFT code, HSE06 single point with band energies (14 atoms, 4×4×4 k-mesh, bands at 1 k-point): 53 s on 16 vCPUs (AMD EPYC)", "time_is_shared_with": ["r²SCAN with independent particles and HSE06's gap", "r²SCAN with independent particles and HSE06's gap, at long wavelengths"]}, {"method": "r²SCAN with independent particles and HSE06's gap, at long wavelengths", "program": "our DFT code", "structure_from": "r²SCAN", "calculation": "an absorption spectrum", "qualified_as": {"birefringence": "in size"}, "values": {"refractive index": 1.88, "birefringence": 0.0}, "vCPU_hours": 0.29, "longest_run": "Our DFT code, HSE06 single point with band energies (14 atoms, 4×4×4 k-mesh, bands at 1 k-point): 53 s on 16 vCPUs (AMD EPYC)", "time_is_shared_with": ["r²SCAN with independent particles and HSE06's gap", "r²SCAN with independent particles and HSE06's gap, at 589 nm"]}, {"method": "r²SCAN0", "program": "our DFT code", "structure_from": "r²SCAN0", "calculation": "the dielectric response", "qualified_as": {"refractive index": "of the electrons alone, at long wavelengths", "birefringence": "of the electrons alone, at long wavelengths; in size"}, "values": {"static permittivity": 9.76, "electronic permittivity": 3.47, "refractive index": 1.86, "birefringence": 0.0}, "vCPU_hours": 2.2, "longest_run": "Our DFT code, r²SCAN0 DFPT Γ-point phonons with their ground state (14 atoms, 4×4×4 k-mesh): 4.6 min on 16 vCPUs (Intel Xeon)"}, {"method": "r²SCANh", "program": "our DFT code", "structure_from": "r²SCANh", "calculation": "the dielectric response", "qualified_as": {"refractive index": "of the electrons alone, at long wavelengths", "birefringence": "of the electrons alone, at long wavelengths; in size"}, "values": {"static permittivity": 10.2, "electronic permittivity": 3.67, "refractive index": 1.91, "birefringence": 0.0}, "vCPU_hours": 2.6, "longest_run": "Our DFT code, r²SCANh DFPT Γ-point phonons with their ground state (14 atoms, 4×4×4 k-mesh): 6.5 min on 16 vCPUs (Intel Xeon)"}]}}